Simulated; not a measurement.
{"formula": "Pt5ZnP", "space_group": "P4/mmm", "property": "surface energy and work function", "of": {"face": "(1 0 0)", "termination": "half a plane of Pt2Zn, with Pt3P at 1.94 Å beneath it as cut"}, "method": {"name": "r²SCAN on a slab", "program": "dft", "known_error": "In our r²SCAN tests, work functions were 0.2 eV too low on average and up to 0.7 (37 faces of 16 crystals), and five elements' mean surface energies within 21% of measurement; compounds' are untested."}, "notes": ["The surface stress is rough: in our test on one face of a metal, it went from 0.8 to 1.9 N/m with the mesh and the thickness.", "The cut leaves half of one plane on each side, and a face that ends in a whole plane can have very different values.", "The cut breaks 25.9 Pt–Pt (2.75 to 2.90 Å), 14.8 Pt–Zn (2.75 to 2.80 Å) and 7.4 Pt–P (2.43 Å) bonds per nm², for the two new faces together.", "The slab is bare and stoichiometric. A learned potential (PET-OMat) chose its cut and starting positions, from which r²SCAN relaxed it. A reconstruction may have been missed, and no other thickness was tried.", "The values leave out spin–orbit coupling."], "values": {"surface_energy_J_per_m2": 1.93, "work_function_eV": 5.01, "tensile_surface_stress_averaged_over_directions_N_per_m": 2.0, "outer_atoms_move_out_from_slab_middle_A": {"Pt": -0.14, "Zn": -0.01}}, "structure": {"cell": {"a": 3.888, "c": 6.944}, "sites": [["Pt", "1a", 0, 0, 0], ["Pt", "4i", 0, 0.5, 0.2908], ["Zn", "1c", 0.5, 0.5, 0], ["P", "1b", 0, 0, 0.5]], "relaxed_in": "r²SCAN", "starting_structure": "a calculated one from the Materials Project", "slab": {"atoms": 56, "thickness_A": 15.6, "surface_cell": {"a": 3.89, "b": 13.89, "gamma": 90.0}}}, "ground_state": {"method": "r²SCAN", "program": "dft", "energy_above_hull_meV_per_atom": 0, "magnetic_order": "none"}, "notes_on_the_results": {"notes": ["Another cut of this face gives 1.91 J/m², as the mean of its two sides."]}, "run_times": {"this_property": ["The learned potential PET-OMat, first guess at the structure, which DFT may not use (7 atoms): 7 s on 4 vCPUs (Intel Xeon).", "The learned potential PET-OMat, screening and relaxations of candidate slabs, 3 runs (at most 112 atoms): from 42 s (1 face) to 3.5 min (13 faces) on 16 vCPUs (AMD EPYC), summing to 5.0 min.", "r²SCAN relaxation in a fixed cell, 5 runs (cell with vacuum): from 19 s (28 atoms, 49 k-points, 5 steps) to 99 s (28 atoms, 60 k-points, 8 steps) on 16 vCPUs (AMD EPYC), summing to 6.0 min.", "r²SCAN single point, 8 runs: from 18 s (14 atoms, 10×10×10 k-mesh) to 93 s (56 atoms, 49 k-points, cell with vacuum) on 16 vCPUs (AMD EPYC), summing to 6.9 min.", "r²SCAN single point, 2 runs (7 atoms): 46 s (1,904 k-points) and 70 s (1,960 k-points) on 4 vCPUs (AMD EPYC).", "Together these used 4.9 vCPU-hours.", "These runs were for 5 cuts of its faces together."]}}